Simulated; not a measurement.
{"formula": "Gd3CI3", "space_group": "P2_1/m", "property": "Bader charges", "method": {"name": "r²SCAN+rVV10, with Bader's analysis of the density", "program": "our DFT code", "known_error": "In our tests on over 100 crystals, our DFT code's and VASP's mean charges of an element differed by 0.01 e in the median, and by about 0.3 e at most, in perchlorates, where our DFT code's match a calculation with all the electrons."}, "notes": ["Sites are numbered by element in the order of the structure's list, and are given only where an element's atoms differ by 0.05 e or more.", "A Bader charge is not an oxidation state: in a salt it's usually smaller, and in an alloy it also counts how the atoms share the space.", "Our own script averages the atoms' charges, and gives any maximum of the density on a bond between two like atoms of a non-metal or metalloid to those atoms.", "The values leave out spin–orbit coupling.", "The remaining notes are on the crystal's structure and ground state.", "r²SCAN+rVV10 can choose the wrong magnetic order, or give one to a crystal that really has none."], "caution": "Some of these results are doubtful; see the notes after them.", "values": {"mean_charges_e": null}, "structure": {"cell": {"a": 8.653, "b": 3.926, "c": 11.819, "beta": 92.12}, "sites": [["Gd", "2e", 0.0837, 0.25, 0.4009], ["Gd", "2e", 0.1138, 0.25, 0.8206], ["Gd", "2e", 0.7034, 0.25, 0.3826], ["C", "2e", 0.1173, 0.25, 0.6173], ["I", "2e", 0.1481, 0.25, 0.1225], ["I", "2e", 0.6157, 0.25, 0.6345], ["I", "2e", 0.6173, 0.25, 0.1238]], "relaxed_in": "r²SCAN+rVV10", "starting_structure": "a calculated one from the Materials Project"}, "ground_state": {"method": "r²SCAN+rVV10", "program": "our DFT code", "energy_above_hull_meV_per_atom": 0, "magnetic_order": "antiferromagnetic"}, "notes_on_the_results": {"notes": ["A run for this analysis departs from the ground state's: the energy differs by over 25 meV per atom and a moment differs by 14.07 μB. So one of the two isn't converged, or they are in different states. For that reason its figures, which follow, don't count as the crystal's values.", "Bader charges, in e, as each element's mean: Gd +1.47, C −2.23 and I −0.73.", "Where an element's atoms differ, their charges by site are: I1 −0.73, I2 −0.77 and I3 −0.69.", "The atoms' regions have mean volumes, in Å³, of: Gd 19.2, C 20.2 and I 40.9.", "The remaining notes are on the crystal's structure and ground state.", "Learned potentials relaxed some other structures of this formula and put them higher, and DFT didn't calculate them, so one may still be lower.", "In r²SCAN+rVV10, a gap as narrow as this crystal's is often half the real one, or less."]}, "run_times": {"this_property": ["Our DFT code, r²SCAN+rVV10 single point with Bader charges, 2 runs (14 atoms, 120 k-points, spin-polarised): 54 to 55 min each on 16 vCPUs (AMD EPYC)."]}}